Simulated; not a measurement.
{"formula": "ZrVSn", "space_group": "P4/nmm", "property": "magnetic ground state among collinear orders", "method": {"name": "r²SCAN", "program": "dft", "known_error": "On metals of V to Ni other than oxides and halides in our tests, it told rightly whether a magnet has a net moment or is an antiferromagnet in 82 of 96, made strong magnets' net moments 14% too large on average, and gave moments to 13 of 22 that have no magnetic order. Its competing phases and elements may have used any of our builds. Put on one zero, their energies agreed within 0.13 meV per atom in nine of ten, but about one magnetic run in fifty ended in another state."}, "notes": ["The moments are spins alone, and a site's is that within a sphere whose radius is about 0.4 of its atom's shortest bond.", "The values with spin–orbit coupling rest on a further run, with no atom moved and the spins started along c. All the others leave it out.", "Plain r²SCAN's moments in the antiferromagnetic metals that we tested were about right where the measured ones are large, but 1 to 2 μB too high where those are about 2 μB or less. Plain r²SCAN also gives moments, small or large, to many metals that have no magnetic order.", "r²SCAN's large moments on V made several metals' volumes over 5% too large in our tests."], "caution": "Some of these results are doubtful; see the notes after them.", "values": {"magnetic_order": "antiferromagnetic", "kind_of_order_is_decided_in_this_method": true, "net_moment_μB_per_formula_unit": 0.0, "site_moments_μB": {"V": [1.71, -1.71]}, "with_spin_orbit": {"sizes_of_spin_moments_μB": {"V": 1.71}}, "without_it_on_the_same_k_points": {"sizes_of_spin_moments_μB": {"V": 1.71}}, "list_of_orders": [{"order": "the ground state's order (spins opposed in all of the V–V pairs at 2.75 Å and all at 7.73 Å)", "energy_meV_per_magnetic_atom": -105}, {"order": "spins opposed in all of the V–V pairs at 2.75 Å and half at 7.73 Å", "energy_meV_per_magnetic_atom": -103}, {"order": "spins opposed in all of the V–V pairs at 2.75 Å and none at 7.73 Å", "energy_meV_per_magnetic_atom": -90}, {"order": "spins opposed in half of the V–V pairs at 2.75 Å and all at 7.73 Å (0.8 μB on V)", "energy_meV_per_magnetic_atom": -22}, {"order": "no moments", "energy_meV_per_magnetic_atom": 0}]}, "structure": {"origin_choice": 2, "cell": {"a": 3.936, "c": 7.749}, "sites": [["Zr", "2c", 0.25, 0.25, 0.3652], ["V", "2a", 0.75, 0.25, 0], ["Sn", "2c", 0.25, 0.25, 0.7473]], "relaxed_in": "r²SCAN", "starting_structure": "a calculated one from the Alexandria database"}, "ground_state": {"method": "r²SCAN", "program": "dft", "energy_above_hull_meV_per_atom": 64}, "notes_on_the_results": {"notes": ["By their coarse meshes of k-points, the list's energies can be several meV off.", "Another structure of this formula, one built by analogy with a form of ZrVGe, in space group I4/mmm, lies 11 meV per atom below the crystal.", "Spins are opposed in all of the V–V pairs at 2.78 Å and in none at 3.94 Å. Only some starts reach its moments, and DFT often gives such a metal moments that the real one lacks, so this one's may not be real.", "This is the lowest state found from 12 collinear starts. The list's distances and energies, per V, are from rougher runs with fewer k-points, on the structure relaxed from parallel spins. With the two compared states relaxed and with the full k-points, this state lies 123 meV per V below the state without moments. The list leaves out further states, from −20 up."]}}